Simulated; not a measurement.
{"formula": "RbF", "space_group": "Fm-3m", "property": "lattice thermal conductivity", "of": {"temperature_K": 600}, "method": {"name": "the phonons' Boltzmann equation with three-phonon, four-phonon and isotope scattering, and wave-like tunnelling between branches, on forces from r²SCAN", "program": "The DFT code, phono3py 4.13 and FourPhonon 1.3, with our own scripts for the force constants", "known_error": "In our tests near 300 K, some in PBEsol, crystals that were too anharmonic for this method or had imaginary modes came out at 0.3 to 4 times the measured value."}, "notes": ["Wavevectors q are in the reciprocal axes of the conventional cell.", "The remaining notes are on the crystal's structure and ground state.", "The gap of a halide in r²SCAN is typically 25 to 35% too narrow, by our tests."], "caution": "Some of these results are doubtful; see the notes after them.", "values": {"conductivity_W_per_m_K": null}, "structure": {"cell": {"a": 5.635}, "sites": [["Rb", "4a", 0, 0, 0], ["F", "4b", 0.5, 0.5, 0.5]], "relaxed_in": "r²SCAN", "starting_structure": "a measured one from the Crystallography Open Database"}, "ground_state": {"method": "r²SCAN", "program": "dft", "energy_above_hull_meV_per_atom": 0, "magnetic_order": "none"}, "notes_on_the_results": {"notes": ["The conductivity isn't settled, since in displacements as large as thermal motion's at 600 K the cubic forces are 44.0% of the harmonic ones, and we trust force constants of the lattice at rest only up to 30%. The fitted force constants give no imaginary phonon.", "Its phonons' widths are on average 33.4% of their frequencies, counting none as over 100%, where we trust this perturbation theory only up to 8%. Without four-phonon scattering, whose calculated rates are unsure once they are so high, the mean width would be 13.7%. The solution itself came to 1.29 W/(m K), as a mean over directions. That and the figures below may be far off, and count as no values. In our tests, crystals that were too anharmonic mostly came out at 0.4 to 0.9 times their measured conductivities, but CuI at 4 times. The force constants were fitted to the forces in 72 randomly displaced supercells, with Born charges found by perturbation theory with r²SCAN.", "The heat capacity is 1.83 MJ/(m³ K). In displacements as large as classical thermal motion's, the cubic forces are 44% of the harmonic ones. The strongest bonds set that figure, which says little of a loosely held atom. Over all the modes, most of which carry little heat, the phonons' widths are on average 33.4% of their frequencies, and would be 13.7% without four-phonon scattering. Four-phonon collisions make 32% of the scattering of those that carry the heat.", "Half of the heat is carried by phonons below 42 cm⁻¹, and nine tenths below 83, in a spectrum that reaches 272 and whose widest gap runs from 123 to 158. Half is carried by free paths of over 8.0 nm, in modes that hold 2.0% of the heat capacity. Half is carried by phonons that are faster than 1.8 km/s, and half by those that live longer than 4.5 ps. These medians follow whichever modes still carry the heat, so more scattering can raise them.", "By frequency, in steps of 20 cm⁻¹ from zero, the shares of the heat are 23, 25, 25, 16, 6 and 3%, with 3% above 120. By branch, counted from the lowest at each wavevector, they are 43, 29, 25, 0, 0 and 3%.", "These are the 8 modes with the largest shares of the heat on this mesh of 9,261 wavevectors, each with its number of equivalent wavevectors, its frequency, speed and lifetime, and their joint share: branch 3 at q = (1/21, 1/21, 1/21), ×8, 16 cm⁻¹, 3.3 km/s, 58 ps, 8.2%; branch 1 at q = (2/21, 2/21, 0), ×12, 12 cm⁻¹, 1.6 km/s, 66 ps, 2.4%; branch 1 at q = (4/21, 2/21, 0), ×24, 19 cm⁻¹, 1.5 km/s, 36 ps, 2.0%; branch 1 at q = (2/21, 0, 0), ×6, 9 cm⁻¹, 1.5 km/s, 96 ps, 2.0%; branch 2 at q = (2/21, 0, 0), ×6, 9 cm⁻¹, 1.5 km/s, 96 ps, 2.0%; branch 2 at q = (1/7, 1/21, 1/21), ×24, 18 cm⁻¹, 2.3 km/s, 13 ps, 1.9%; branch 1 at q = (1/7, 1/21, 1/21), ×24, 16 cm⁻¹, 1.9 km/s, 15 ps, 1.6%; branch 3 at q = (2/21, 2/21, 0), ×12, 28 cm⁻¹, 3.4 km/s, 7.8 ps, 1.4%. The modes nearest Γ also stand for the longer waves that the mesh misses, so their shares, and those of the lowest frequencies, depend on the mesh. The four-phonon rates are sampled at random, so the lifetime and share of a mode that is scattered mostly that way can be far off.", "It would be 46% higher without four-phonon scattering, the same with one isotope of each element, and 1% higher by relaxation times. Tunnelling between modes gives 13% of it, or 0.17 W/(m K), which is left out of the shares of the heat above. Our own correction for the longest sound waves, which phono3py's mesh samples poorly, gives 7% of the conductivity. In grains of 100 nm, whose walls scatter every phonon, it is 1.08 W/(m K), or 84% as much. Of the heat in those grains, tunnelling aside, half is carried below 48 cm⁻¹ and nine tenths below 89, and the lowest three branches carry 96%. Tunnelling isn't calculated again for the mean values without four-phonon scattering, with one isotope of each element and in grains, but is held at 0.17 W/(m K).", "By the fitted force constants, the lowest optical mode at Γ is 158 cm⁻¹, with 82% of its kinetic energy on F and 18% on Rb; and the lowest mode of the waves that double the cell, at X, is 55 cm⁻¹, moving the atoms mostly across the wavevector, with 84% of its kinetic energy on Rb and 16% on F.", "At 600 K its phonons are strongly damped. Heat then also shifts their frequencies, which is left out, and can change the value by a third or more.", "A separate calculation of its harmonic spectrum, by frozen waves, found no imaginary mode at its own wavevectors."]}, "run_times": {"this_property": ["Drawing of randomly displaced supercells: 2 s on 4 vCPUs (Intel Xeon).", "r²SCAN single point, 76 runs: from 6 s (24 atoms, 6 k-points) to 26 s (32 atoms, 12 k-points) on 4 vCPUs (AMD EPYC), summing to 14 min.", "r²SCAN DFPT permittivity and Born charges with their ground state (2 atoms, 6×6×6 k-mesh, further k-points of its own for the field's response): 7 s on 4 vCPUs (AMD EPYC).", "phono3py and FourPhonon, phonon Boltzmann transport with three-phonon scattering and randomly sampled four-phonon processes, after a fit of force constants to given forces (2 atoms, 9,261 three-phonon q-points): 2.2 min on 16 vCPUs (AMD EPYC).", "Together these used 93 vCPU-minutes."]}}